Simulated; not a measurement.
{"material": "amorphous Ga₀.₉Si₀.₁O₁.₅₅ on monolayer MoS₂", "family": "amorphous insulators on monolayer channels", "design": {"channel": "MoS2", "host": "Ga", "guest": "Si", "share": 0.1, "nitrogen": 0}, "what": "one periodic stack of amorphous Ga₀.₉Si₀.₁O₁.₅₅ and monolayer MoS₂, with two interfaces", "formula": "Ga48Mo12H8O86S24Si5", "method": "A stack is periodic, with one perfect trigonal prismatic sheet of 12 formula units between the two faces of a film of the insulator. The film was melted and quenched alone by the learned potential PET-MAD, with every mass set to 25 u, and four hydrogens on each face, which extra anions balance (two H₂O in an oxide). Restraints kept it within 21 Å, the anions apart, and each hydrogen on an anion near its face. That potential, with D3's dispersion, laid the sheet on the film and set the stack's height. Then r²SCAN+rVV10 relaxed its atoms for up to about eight steps at Γ, and r²SCAN at one other k-point lined up the sheet and the film's middle by the potentials at their atoms. The insulator's edges are medians over 6 cells of the glass alone, which PET-MAD quenched and r²SCAN relaxed. They are from PBE0 with 1/ε∞ of exact exchange, in one snapshot of PET-MAD's zero-point and 300 K vibrations. The sheet is cut from the 2H crystal, as r²SCAN+rVV10 relaxes that. Its edges are the free sheet's in HSE06, each moved as spin–orbit coupling moves r²SCAN's. The code is our DFT code, but for the crystal, the spin–orbit shifts and the glass's ε∞, which are VASP's.", "check_against_measurements": {"summary": "This method failed its check, against 20 barriers for holes by photoemission on MoS₂ and WS₂ of one or more layers. A change of insulator was 1.31 eV off (root mean square), where 0.5 was allowed and predicting no change gives 1.28. The values were 1.0 eV off, and the worst, one each of TiO₂ and ZnO, 2.5 eV. Three changes of channel on silica were 0.95 eV off, against 0.57. Six conduction edges by internal photoemission were from 0.4 eV too low to 1.4 eV too high. These figures are from before hydrogen was tethered to the anions in the melt. The channel's gap, which the barrier for electrons subtracts, is unchecked, as are the density, the permittivity and the bonds.", "properties": {}}, "caveats": ["The barriers rest on the dipoles of the film's faces, which the potential and the assumed amount of hydrogen set, and the standard errors leave that out. The potential feels no long-range field, and nothing keeps a film unpolarised. So a stack's barriers are for the film's middle, between faces whose own can differ by 2 eV. An insulator that is grown on a sheet may meet it quite differently, and its screening of the sheet's gap isn't included.", "A stack has a gap if r²SCAN gives it over 0.3 eV at its one k-point. The others are averaged in, and the mean is unsound if they are the majority.", "By our own rule, a cell is partly crystallised if its cations' strongest Bragg peak is over half a perfect crystal's. Glassy ones have 0.15 to 0.4 of it, and some lie between.", "The hybrid's gaps of these glasses can miss those of real films by about 2 eV either way. Silica's is 9.9 eV against a measured 8.9 (Afanas'ev and Stesmans, 2000).", "The quick quench leaves defects in some films, such as molecules of water, or silicon with under four anions."], "this_stack": {"electron_barrier_ev": 0.312, "hole_barrier_ev": 2.763, "r2scan_gap_at_one_k_point_ev": 1.982}, "mean_of_all_stacks": {"electron_barrier_ev": 0.382, "hole_barrier_ev": 2.694, "percent_with_a_gap": 100.0}, "partly_crystallised": false, "strongest_bragg_peak_of_the_cations": 0.251, "closest_pair_across_without_hydrogen": {"atoms": "S–O", "angstrom": 2.88}, "hydrogens_on_no_anion": 0, "oxygens_with_two_or_more_hydrogens": 0, "silicons_with_under_four_anions": 0, "quench_ps": 15.0, "structure_from_learned_potential": {"lattice_angstrom": [[11.0, 0.0, 0.0], [-5.5, 9.526, 0.0], [0.0, 0.0, 25.484]], "sites_fractional": [["Mo", 0.1455, 0.6654, 0.044], ["S", 0.8122, 0.3324, 0.9827], ["S", 0.8126, 0.3337, 0.1049], ["Mo", 0.3119, 0.9988, 0.0436], ["S", 0.9792, 0.6647, 0.9822], ["S", 0.9787, 0.6665, 0.1044], ["Mo", 0.145, 0.1675, 0.0428], ["S", 0.8099, 0.8324, 0.9822], ["S", 0.811, 0.8331, 0.1039], ["Mo", 0.3122, 0.4996, 0.0439], ["S", 0.9779, 0.1669, 0.9822], ["S", 0.9789, 0.1664, 0.1044], ["Mo", 0.4789, 0.8326, 0.0444], ["S", 0.1458, 0.4995, 0.9829], ["S", 0.1454, 0.4994, 0.1051], ["Mo", 0.4793, 0.3332, 0.0438], ["S", 0.1438, 0.9996, 0.9824], ["S", 0.1424, 0.9993, 0.1025], ["Mo", 0.6444, 0.6653, 0.0436], ["S", 0.3135, 0.3344, 0.9823], ["S", 0.3119, 0.3323, 0.1046], ["Mo", 0.8113, 0.9998, 0.0435], ["S", 0.4784, 0.6663, 0.9829], ["S", 0.4787, 0.6657, 0.1051], ["Mo", 0.6461, 0.1663, 0.0441], ["S", 0.3128, 0.8305, 0.9834], ["S", 0.3115, 0.833, 0.1053], ["Mo", 0.8122, 0.499, 0.0435], ["S", 0.4806, 0.1673, 0.9832], ["S", 0.4783, 0.1661, 0.1049], ["Mo", 0.9765, 0.831, 0.0427], ["S", 0.6454, 0.4993, 0.9827], ["S", 0.646, 0.4996, 0.1047], ["Mo", 0.9787, 0.3331, 0.0438], ["S", 0.6446, 0.9992, 0.983], ["S", 0.6459, 0.0003, 0.1052], ["Ga", 0.662, 0.0905, 0.5336], ["Ga", 0.347, 0.9836, 0.4333], ["Ga", 0.7702, 0.369, 0.3137], ["O", 0.0238, 0.2263, 0.542], ["Ga", 0.7653, 0.567, 0.4919], ["Ga", 0.5537, 0.3807, 0.399], ["Ga", 0.3325, 0.9091, 0.5501], ["Si", 0.2783, 0.0854, 0.2554], ["O", 0.0556, 0.3234, 0.6329], ["O", 0.5762, 0.6535, 0.6], ["O", 0.2777, 0.6205, 0.6517], ["O", 0.7159, 0.8558, 0.3742], ["Ga", 0.8042, 0.8903, 0.4982], ["Ga", 0.9939, 0.4696, 0.7561], ["Ga", 0.6476, 0.6172, 0.7928], ["O", 0.9513, 0.7007, 0.52], ["O", 0.1696, 0.4893, 0.7436], ["O", 0.5765, 0.2556, 0.8501], ["O", 0.9505, 0.2913, 0.4284], ["Ga", 0.2661, 0.2858, 0.3203], ["O", 0.9277, 0.0177, 0.4501], ["Ga", 0.3633, 0.416, 0.5074], ["O", 0.5645, 0.711, 0.8202], ["O", 0.2492, 0.4357, 0.8395], ["O", 0.7957, 0.233, 0.5728], ["O", 0.5913, 0.5512, 0.3714], ["O", 0.4021, 0.7822, 0.5519], ["O", 0.7198, 0.9786, 0.7402], ["O", 0.7989, 0.4044, 0.6481], ["O", 0.3928, 0.7435, 0.7653], ["O", 0.9022, 0.231, 0.2353], ["Ga", 0.468, 0.3678, 0.7148], ["Ga", 0.3564, 0.6982, 0.4826], ["O", 0.2358, 0.9988, 0.2008], ["O", 0.4672, 0.7773, 0.423], ["Ga", 0.7826, 0.5531, 0.6835], ["O", 0.9865, 0.4929, 0.5687], ["O", 0.9991, 0.6933, 0.3056], ["O", 0.4327, 0.3344, 0.5536], ["Ga", 0.2376, 0.1553, 0.4212], ["Ga", 0.7322, 0.4073, 0.8124], ["O", 0.9375, 0.2004, 0.828], ["O", 0.8834, 0.5092, 0.4549], ["O", 0.1911, 0.1654, 0.266], ["O", 0.4924, 0.0835, 0.5536], ["Ga", 0.097, 0.6007, 0.3092], ["Ga", 0.3502, 0.7697, 0.6979], ["O", 0.301, 0.9818, 0.8837], ["O", 0.674, 0.393, 0.7407], ["O", 0.2181, 0.2783, 0.4678], ["O", 0.5855, 0.4197, 0.4684], ["O", 0.5852, 0.9919, 0.8436], ["Ga", 0.0246, 0.204, 0.4705], ["Ga", 0.6478, 0.8191, 0.306], ["O", 0.3096, 0.4841, 0.5703], ["O", 0.4642, 0.6953, 0.3263], ["O", 0.7288, 0.7134, 0.4689], ["O", 0.7985, 0.9694, 0.6419], ["O", 0.4519, 0.898, 0.2865], ["O", 0.0762, 0.1905, 0.7457], ["Ga", 0.9595, 0.754, 0.7569], ["O", 0.2024, 0.4116, 0.3357], ["O", 0.3353, 0.3867, 0.6692], ["O", 0.9553, 0.4216, 0.3309], ["Ga", 0.1164, 0.8565, 0.3476], ["O", 0.6861, 0.9434, 0.5249], ["O", 0.378, 0.264, 0.3706], ["Si", 0.6722, 0.9738, 0.6755], ["O", 0.4685, 0.484, 0.766], ["O", 0.6856, 0.3292, 0.3798], ["O", 0.2558, 0.9758, 0.3032], ["O", 0.4403, 0.5799, 0.4727], ["O", 0.775, 0.6899, 0.7363], ["O", 0.659, 0.1991, 0.4771], ["O", 0.7198, 0.9615, 0.2596], ["O", 0.9616, 0.8866, 0.3323], ["O", 0.8744, 0.2881, 0.7273], ["Ga", 0.0338, 0.5963, 0.5018], ["Ga", 0.468, 0.0577, 0.8444], ["O", 0.1855, 0.8689, 0.5904], ["Si", 0.3881, 0.0479, 0.7323], ["O", 0.3203, 0.9157, 0.6934], ["O", 0.1592, 0.1227, 0.8505], ["Ga", 0.5308, 0.2552, 0.5141], ["O", 0.2055, 0.7308, 0.3628], ["Ga", 0.8861, 0.7534, 0.2761], ["Ga", 0.1663, 0.9753, 0.8264], ["Ga", 0.5715, 0.8695, 0.7954], ["O", 0.8802, 0.1302, 0.3331], ["Ga", 0.1348, 0.256, 0.8215], ["O", 0.2878, 0.8388, 0.48], ["O", 0.6637, 0.1056, 0.6575], ["Ga", 0.0062, 0.8109, 0.5803], ["O", 0.9036, 0.4224, 0.8196], ["Ga", 0.4639, 0.4473, 0.611], ["O", 0.5526, 0.1234, 0.7435], ["O", 0.5903, 0.4515, 0.6594], ["Ga", 0.1968, 0.4321, 0.6787], ["O", 0.3803, 0.148, 0.4652], ["Ga", 0.1388, 0.0891, 0.7053], ["Si", 0.795, 0.1202, 0.2784], ["O", 0.8645, 0.7102, 0.6335], ["O", 0.2152, 0.6093, 0.2579], ["Ga", 0.5838, 0.6893, 0.4178], ["Ga", 0.3565, 0.5635, 0.7913], ["Ga", 0.0218, 0.3028, 0.3598], ["Ga", 0.9834, 0.1332, 0.6082], ["Ga", 0.702, 0.2551, 0.7004], ["O", 0.099, 0.1662, 0.3771], ["O", 0.8965, 0.8967, 0.5615], ["Ga", 0.3999, 0.81, 0.3598], ["O", 0.9653, 0.6068, 0.724], ["Ga", 0.5914, 0.5219, 0.297], ["O", 0.3282, 0.9962, 0.7919], ["O", 0.4484, 0.1855, 0.2629], ["Ga", 0.8901, 0.147, 0.7579], ["Ga", 0.7973, 0.3236, 0.435], ["Ga", 0.7596, 0.7932, 0.614], ["O", 0.3424, 0.1673, 0.7155], ["O", 0.698, 0.703, 0.272], ["O", 0.175, 0.9618, 0.4095], ["O", 0.7242, 0.4795, 0.2789], ["O", 0.4621, 0.0042, 0.3772], ["O", 0.0224, 0.7817, 0.8277], ["O", 0.6869, 0.1785, 0.2931], ["O", 0.4084, 0.4439, 0.2762], ["Si", 0.8191, 0.3852, 0.5854], ["Ga", 0.1115, 0.4193, 0.5649], ["Ga", 0.4235, 0.6817, 0.602], ["Ga", 0.9131, 0.9926, 0.3737], ["O", 0.9599, 0.8202, 0.2118], ["O", 0.7289, 0.5573, 0.8392], ["O", 0.7197, 0.4255, 0.5499], ["O", 0.0841, 0.0638, 0.6386], ["Ga", 0.3243, 0.5514, 0.2876], ["O", 0.0842, 0.9407, 0.7508], ["O", 0.5285, 0.8268, 0.6649], ["O", 0.1693, 0.548, 0.4982], ["Ga", 0.4782, 0.072, 0.3074], ["H", 0.3735, 0.8418, 0.2633], ["H", 0.9801, 0.2192, 0.225], ["H", 0.1345, 0.9281, 0.2011], ["H", 0.8992, 0.8433, 0.1923], ["H", 0.5385, 0.2987, 0.8728], ["H", 0.9566, 0.722, 0.8543], ["H", 0.2967, 0.0157, 0.9181], ["H", 0.9196, 0.2808, 0.8334]]}, "structure_after_r2scan": {"lattice_angstrom": [[11.0, 0.0, 0.0], [-5.5, 9.526, 0.0], [0.0, 0.0, 25.484]], "sites_fractional": [["Mo", 0.1063, 0.6555, 0.0418], ["S", 0.7734, 0.3225, 0.9801], ["S", 0.7741, 0.3235, 0.1031], ["Mo", 0.2732, 0.9891, 0.0416], ["S", 0.9401, 0.6548, 0.9797], ["S", 0.9391, 0.6563, 0.1024], ["Mo", 0.1067, 0.1566, 0.0406], ["S", 0.7719, 0.8224, 0.9796], ["S", 0.7739, 0.8231, 0.1022], ["Mo", 0.2732, 0.4894, 0.0417], ["S", 0.9396, 0.1566, 0.9796], ["S", 0.9405, 0.156, 0.1024], ["Mo", 0.4401, 0.8227, 0.0423], ["S", 0.1069, 0.4895, 0.9803], ["S", 0.1063, 0.489, 0.1031], ["Mo", 0.4399, 0.3238, 0.0421], ["S", 0.1067, 0.9893, 0.9795], ["S", 0.1043, 0.9889, 0.1009], ["Mo", 0.6063, 0.656, 0.0414], ["S", 0.2742, 0.3242, 0.98], ["S", 0.272, 0.3219, 0.103], ["Mo", 0.7733, 0.9896, 0.0412], ["S", 0.4395, 0.6565, 0.9804], ["S", 0.44, 0.6556, 0.1033], ["Mo", 0.6078, 0.1565, 0.042], ["S", 0.2733, 0.8207, 0.9812], ["S", 0.2726, 0.8229, 0.1034], ["Mo", 0.773, 0.4891, 0.0413], ["S", 0.4423, 0.1589, 0.9816], ["S", 0.44, 0.1561, 0.103], ["Mo", 0.9391, 0.8219, 0.0404], ["S", 0.606, 0.4892, 0.9802], ["S", 0.6072, 0.4901, 0.103], ["Mo", 0.9401, 0.323, 0.0414], ["S", 0.6057, 0.9892, 0.9805], ["S", 0.6078, 0.9899, 0.1033], ["Ga", 0.6717, 0.0908, 0.5348], ["Ga", 0.3572, 0.9846, 0.4335], ["Ga", 0.778, 0.3674, 0.3149], ["O", 0.0346, 0.2287, 0.5424], ["Ga", 0.7742, 0.5674, 0.4931], ["Ga", 0.5643, 0.3826, 0.4], ["Ga", 0.3421, 0.91, 0.5506], ["Si", 0.286, 0.0903, 0.2551], ["O", 0.0673, 0.3264, 0.6336], ["O", 0.5868, 0.6551, 0.6006], ["O", 0.2886, 0.6215, 0.6524], ["O", 0.7252, 0.8569, 0.3755], ["Ga", 0.8141, 0.8907, 0.4988], ["Ga", 0.0023, 0.473, 0.757], ["Ga", 0.6574, 0.6197, 0.7938], ["O", 0.9591, 0.6997, 0.5218], ["O", 0.1785, 0.4948, 0.7444], ["O", 0.5806, 0.2575, 0.8499], ["O", 0.9616, 0.294, 0.4295], ["Ga", 0.2766, 0.2891, 0.3219], ["O", 0.9375, 0.0191, 0.4511], ["Ga", 0.377, 0.4174, 0.5077], ["O", 0.5757, 0.7154, 0.8208], ["O", 0.2592, 0.4424, 0.84], ["O", 0.8052, 0.2317, 0.5749], ["O", 0.5999, 0.5525, 0.3725], ["O", 0.4123, 0.7836, 0.5525], ["O", 0.7316, 0.9824, 0.7409], ["O", 0.8075, 0.4057, 0.6491], ["O", 0.4045, 0.7479, 0.7657], ["O", 0.9115, 0.2332, 0.2372], ["Ga", 0.4781, 0.3704, 0.7161], ["Ga", 0.3662, 0.6999, 0.483], ["O", 0.2442, 0.0119, 0.1989], ["O", 0.4741, 0.7775, 0.4227], ["Ga", 0.7909, 0.5548, 0.6842], ["O", 0.9953, 0.4918, 0.5698], ["O", 0.009, 0.6978, 0.3025], ["O", 0.4421, 0.3339, 0.555], ["Ga", 0.2483, 0.1562, 0.4219], ["Ga", 0.74, 0.4085, 0.8139], ["O", 0.9509, 0.2039, 0.8279], ["O", 0.892, 0.5089, 0.4564], ["O", 0.1983, 0.1687, 0.2681], ["O", 0.5022, 0.084, 0.5548], ["Ga", 0.1035, 0.6026, 0.3081], ["Ga", 0.3609, 0.7712, 0.6981], ["O", 0.3058, 0.9854, 0.8829], ["O", 0.6828, 0.3955, 0.7417], ["O", 0.2299, 0.2795, 0.4689], ["O", 0.5936, 0.4205, 0.4698], ["O", 0.5929, 0.9958, 0.8435], ["Ga", 0.0366, 0.2061, 0.4708], ["Ga", 0.6569, 0.8194, 0.3072], ["O", 0.3218, 0.4857, 0.5709], ["O", 0.4725, 0.6968, 0.3265], ["O", 0.7383, 0.7138, 0.4696], ["O", 0.8091, 0.9731, 0.6423], ["O", 0.4606, 0.9, 0.2861], ["O", 0.0895, 0.1983, 0.7448], ["Ga", 0.9676, 0.7575, 0.7567], ["O", 0.2133, 0.4156, 0.3377], ["O", 0.3439, 0.3878, 0.6708], ["O", 0.9641, 0.4239, 0.3316], ["Ga", 0.1262, 0.8583, 0.3471], ["O", 0.6961, 0.944, 0.5256], ["O", 0.3887, 0.2657, 0.3717], ["Si", 0.6829, 0.9763, 0.6763], ["O", 0.4785, 0.4875, 0.7669], ["O", 0.6958, 0.3301, 0.3814], ["O", 0.2636, 0.9771, 0.3017], ["O", 0.4508, 0.5824, 0.4737], ["O", 0.7829, 0.6926, 0.7368], ["O", 0.6701, 0.2004, 0.4787], ["O", 0.7316, 0.9624, 0.2611], ["O", 0.9719, 0.89, 0.3336], ["O", 0.8843, 0.2912, 0.7278], ["Ga", 0.0415, 0.5954, 0.5036], ["Ga", 0.474, 0.0597, 0.8442], ["O", 0.1942, 0.8688, 0.5905], ["Si", 0.3983, 0.0494, 0.7321], ["O", 0.3341, 0.9191, 0.6922], ["O", 0.1779, 0.1313, 0.8475], ["Ga", 0.5404, 0.2555, 0.5153], ["O", 0.2126, 0.7325, 0.3618], ["Ga", 0.8987, 0.7641, 0.2755], ["Ga", 0.1754, 0.9773, 0.8253], ["Ga", 0.5827, 0.8739, 0.796], ["O", 0.8889, 0.1324, 0.3349], ["Ga", 0.1488, 0.2633, 0.8211], ["O", 0.2977, 0.8404, 0.4806], ["O", 0.6707, 0.1065, 0.6589], ["Ga", 0.0149, 0.8116, 0.5816], ["O", 0.9115, 0.4238, 0.8204], ["Ga", 0.471, 0.4479, 0.6121], ["O", 0.5622, 0.1264, 0.7449], ["O", 0.5991, 0.4539, 0.6603], ["Ga", 0.2054, 0.4333, 0.6807], ["O", 0.3909, 0.1484, 0.4661], ["Ga", 0.1506, 0.0942, 0.7051], ["Si", 0.8041, 0.121, 0.2798], ["O", 0.8736, 0.7127, 0.6348], ["O", 0.223, 0.6086, 0.258], ["Ga", 0.5928, 0.6907, 0.4184], ["Ga", 0.3702, 0.5704, 0.7929], ["Ga", 0.032, 0.3061, 0.3605], ["Ga", 0.9931, 0.1371, 0.6087], ["Ga", 0.7112, 0.2572, 0.7016], ["O", 0.1091, 0.1689, 0.3787], ["O", 0.9054, 0.8965, 0.5621], ["Ga", 0.4072, 0.8108, 0.3593], ["O", 0.973, 0.6094, 0.7245], ["Ga", 0.6013, 0.5229, 0.2978], ["O", 0.3355, 0.9927, 0.7908], ["O", 0.4564, 0.1888, 0.2633], ["Ga", 0.9025, 0.1516, 0.758], ["Ga", 0.8075, 0.3238, 0.436], ["Ga", 0.769, 0.7959, 0.6148], ["O", 0.3527, 0.1691, 0.716], ["O", 0.7081, 0.704, 0.2736], ["O", 0.1864, 0.9638, 0.4093], ["O", 0.7284, 0.4739, 0.28], ["O", 0.4698, 0.0048, 0.3768], ["O", 0.0299, 0.7854, 0.8274], ["O", 0.6945, 0.1773, 0.2944], ["O", 0.4178, 0.4457, 0.2774], ["Si", 0.8283, 0.3845, 0.5867], ["Ga", 0.1236, 0.4213, 0.5657], ["Ga", 0.4337, 0.6826, 0.6025], ["Ga", 0.9225, 0.9953, 0.3748], ["O", 0.9661, 0.8378, 0.2115], ["O", 0.7397, 0.5607, 0.8399], ["O", 0.7287, 0.4242, 0.5511], ["O", 0.0939, 0.067, 0.6385], ["Ga", 0.3326, 0.552, 0.288], ["O", 0.0925, 0.9443, 0.7502], ["O", 0.5401, 0.8282, 0.6661], ["O", 0.1796, 0.5503, 0.4999], ["Ga", 0.4849, 0.073, 0.3069], ["H", 0.3856, 0.8442, 0.2616], ["H", 0.9834, 0.217, 0.223], ["H", 0.1424, 0.9444, 0.1977], ["H", 0.902, 0.8599, 0.1938], ["H", 0.5467, 0.2996, 0.8751], ["H", 0.9667, 0.726, 0.8547], ["H", 0.3043, 0.0343, 0.9141], ["H", 0.9305, 0.2818, 0.835]]}, "definitions": "The barrier for holes is the channel's valence edge less the insulator's, and that for electrons is the insulator's conduction edge less the channel's. By our own rule, the glass's valence edge passes over one filled level for every 20 anions, which in oxides usually puts it 0.2 to 0.7 eV under the highest, and with nitrogen can put it further. Its conduction edge passes over up to as many empty levels that are spread over fewer than ten atoms.", "run_times": ["r²SCAN and HSE06 on the channel in our DFT code, 2 runs (3 to 12 atoms): 8 to 30 s each on 16 vCPUs (AMD EPYC, Intel Xeon).", "melt, quench and vibrations of the glass with PET-MAD, 6 runs (125 atoms): 2,671 to 3,158 s each on 4 vCPUs (AMD EPYC).", "r²SCAN relaxation of the glass in our DFT code, 6 runs (125 atoms): 157 to 601 s each on 16 vCPUs (AMD EPYC, Intel Xeon).", "levels of the glass in our DFT code, once with HSE06 and twice with dielectric-dependent PBE0, 6 runs (125 atoms): 372 to 672 s each on 16 vCPUs (AMD EPYC).", "melt and quench of the film with PET-MAD, 16 runs (147 atoms): 2,360 to 4,564 s each on 4 vCPUs (AMD EPYC).", "relaxation of the sheet on the film with PET-MAD and D3, 16 runs (183 atoms): 611 to 953 s each on 4 vCPUs (AMD EPYC).", "r²SCAN+rVV10 relaxation of the stack in our DFT code, 16 runs (183 atoms): 59 to 314 s each on 16 vCPUs (AMD EPYC)."]}